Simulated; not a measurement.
{"formula": "In2HfO5", "space_group": "Pnma", "property": "effective masses", "method": {"name": "r²SCAN without spin–orbit coupling or phonons, as the bare bands' conductivity masses, averaged over each edge's carriers at 300 K", "program": "The DFT code and BoltzTraP2 26.3.1", "known_error": "We have no test on bands as narrow as its holes', whose masses depend strongly on the functional, and whose real carriers often hop as small polarons, while in our tests the electrons' masses of 12 semiconductors were 8% off HSE06's."}, "notes": ["A carrier's mass is the harmonic mean over directions.", "The distance to the next band is the least at one k-point, among the states within 0.1 eV of the edge.", "Coordinates of k are in the reciprocal axes of the conventional cell.", "The remaining notes are on the crystal's structure and ground state.", "The gap of an oxide of Zn, Cd, In or tetravalent Sn in r²SCAN is often half the real one."], "values": {"electron_mass_mₑ": 0.28, "electron_masses_by_direction_mₑ": {"along a": 0.27, "along b": 0.28, "along c": 0.29}, "electron_density_of_states_mass_mₑ": 0.27, "effective_density_of_conduction_states_at_300_K_per_cm3": 3.6e+18, "conduction_bottom_at": "Γ", "distance_to_the_next_conduction_band_eV": 0.86, "hole_mass_mₑ": 4.2, "hole_masses_by_direction_mₑ": {"along a": 2.2, "along b": 4.9, "along c": 18}, "hole_density_of_states_mass_mₑ": 10, "effective_density_of_valence_states_at_300_K_per_cm3": 8e+20, "valence_top_at": "near k = (0.5, 0.29, 0.5)", "distance_to_the_next_valence_band_eV": 0.0}, "structure": {"cell": {"a": 7.367, "b": 3.629, "c": 15.323}, "sites": [["In", "4c", 0.0967, 0.25, 0.0859], ["In", "4c", 0.1698, 0.25, 0.7408], ["Hf", "4c", 0.1123, 0.25, 0.4231], ["O", "4c", 0.2643, 0.25, 0.3173], ["O", "4c", 0.3576, 0.25, 0.5012], ["O", "4c", 0.3711, 0.25, 0.15], ["O", "4c", 0.408, 0.25, 0.9668], ["O", "4c", 0.4316, 0.25, 0.6787]], "relaxed_in": "r²SCAN", "starting_structure": "a calculated one from the Alexandria database"}, "ground_state": {"method": "r²SCAN", "program": "dft", "energy_above_hull_meV_per_atom": 109, "magnetic_order": "none"}, "notes_on_the_results": {"notes": ["Two bands meet at the valence top, to within 5 meV."]}, "run_times": {"this_property": ["r²SCAN single point with band energies, 6 runs (32 atoms, 30 k-points): from 15 s (bands at 38 k-points) to 76 s (bands at 320 k-points) on 16 vCPUs (AMD EPYC), summing to 4.6 min.", "BoltzTraP2, band interpolation and Boltzmann transport (32 atoms, 14 bands, 533 irreducible k-points): 12 s on 4 vCPUs (AMD EPYC).", "Together these used 74 vCPU-minutes."]}}